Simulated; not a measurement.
{"formula": "Mo2N", "space_group": "I4_1/amd", "property": "the elastic constants, and the bulk, shear and Young's moduli", "method": {"name": "small strains, starting from the crystal as relaxed in vdW-DF3-opt2", "program": "VASP 6.6.1", "run_in": "vdW-DF3-opt2", "as_run": ["VASP strained the relaxed crystal, in vdW-DF3-opt2."], "in_general": "The cell is strained slightly along each independent direction, its atoms are relaxed, and the elastic constants are read from the stresses, in the ground state's own method and magnetic order. The moduli are Hill's means for a dense polycrystal at 0 K. They say how a perfect crystal gives at first, and nothing of when it yields or breaks. Our DFT code, VASP or ABINIT gives the forces and stresses, and our own scripts fit the constants to them. Outside our DFT code they also relax the atoms, and they correct VASP's stress for its cutoff."}, "notes": ["VASP strained the relaxed crystal, in vdW-DF3-opt2."], "caution": "Some of these results are doubtful; see the notes after them.", "values": {"bulk_modulus_in_GPa": 312, "shear_modulus_in_GPa": 100, "Young's_modulus_in_GPa": 272}, "structure": {"origin_choice": 2, "cell": {"a": 4.239, "c": 7.974}, "sites": [["Mo", "8e", 0, 0.25, 0.1371], ["N", "4a", 0, 0.75, 0.125]], "relaxed_in": "vdW-DF3-opt2", "starting_structure": "a measured one from the Crystallography Open Database"}, "notes_on_the_results": {"notes": ["Elastic constants in GPa (atoms relaxed under strains of about 2%, x along a and y in the plane of a and b): C₁₁ = 574, C₁₂ = 151, C₁₃ = 242, C₃₃ = 404, C₄₄ = 56.1, C₆₆ = 153.", "A polycrystal, by Hill's mean: bulk modulus 312 GPa, shear modulus 100 GPa, Young's modulus 272 GPa, Poisson's ratio 0.35.", "The constants are rough, as the different strains' results disagree by up to 44 GPa.", "A strain moves atoms by up to 0.07 Å, so a constant may depend on the strain's size."], "on_the_method": {"caveats": ["The constants are rough, as the different strains' results disagree by up to 44 GPa."]}}, "run_times": {"this_calculation": ["The learned potential PET-OMat, finite-difference Hessian to precondition DFT's relaxation, 5 runs (6 atoms): 10 to 15 s each on 4 vCPUs (Intel Xeon), summing to 60 s.", "VASP, vdW-DF3-opt2 relaxation in a fixed cell for the elastic constants, 5 runs (6 atoms, 16×16×16 k-mesh): from 6.4 min (3 steps) to 63 min (10 steps) on 16 vCPUs (AMD EPYC), summing to 2.6 h.", "VASP, vdW-DF3-opt2 single point for the elastic constants (6 atoms, 16×16×16 k-mesh): 3.0 min on 16 vCPUs (Intel Xeon).", "Together these used 43 vCPU-hours."]}}